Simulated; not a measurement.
{"formula": "Sr3Rh4Sb4", "space_group": "I-43m", "property": "Bader charges", "method": {"name": "r²SCAN, with Bader's analysis of the density", "program": "our DFT code", "known_error": "In our tests on over 100 crystals, our DFT code's and VASP's mean charges of an element differed by 0.01 e in the median, and by about 0.3 e at most, in perchlorates, where our DFT code's match a calculation with all the electrons."}, "notes": ["A Bader charge is not an oxidation state: in a salt it's usually smaller, and in an alloy it also counts how the atoms share the space.", "Our own script averages the atoms' charges, and gives any maximum of the density on a bond between two like atoms of a non-metal or metalloid to those atoms.", "Electrons between the atoms, as in an electride, count as an atom's unless the density has a maximum there.", "The values leave out spin–orbit coupling.", "The remaining notes are on the crystal's structure and ground state.", "The magnetic orders were compared without spin–orbit coupling, which is strong on Rh, and can change which is lowest."], "caution": "The crystal's structure or ground state is in some doubt; see the notes after the results.", "values": {"mean_charges_e": {"Sr": 1.39, "Rh": -0.73, "Sb": -0.31}, "mean_basin_volumes_Å3": {"Sr": 20.2, "Rh": 22.0, "Sb": 29.7}}, "structure": {"cell": {"a": 8.12}, "sites": [["Sr", "6b", 0, 0.5, 0.5], ["Rh", "8c", 0.133, 0.133, 0.133], ["Sb", "8c", 0.3138, 0.3138, 0.3138]], "relaxed_in": "r²SCAN", "starting_structure": "a calculated one from the Alexandria database"}, "ground_state": {"method": "r²SCAN", "program": "our DFT code", "energy_above_hull_meV_per_atom": 45, "magnetic_order": "ferromagnetic", "kind_of_order_is_decided_in_this_method": false}, "notes_on_the_results": {"notes": ["The remaining notes are on the crystal's structure and ground state.", "Another structure of this formula, one from Alexandria in space group Immm, lies 19 meV per atom below the crystal.", "The magnetic order is undecided, since the lowest states are too close to rank with confidence. DFT often gives a metal weak moments that the real one lacks, so this one's may not be real."]}, "run_times": {"this_property": ["Our DFT code, r²SCAN single point with Bader charges (11 atoms, 7×7×7 k-mesh, spin-polarised): 97 s on 4 vCPUs (Intel Xeon)."]}}